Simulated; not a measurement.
{"formula": "Rb2PbCoO4", "space_group": "I-4", "property": "band gap", "method": {"name": "HSE06, without phonons or spin–orbit coupling, but for the values that name the coupling", "program": "dft", "known_error": "In our tests on 44 magnetic insulators of 3d metals, HSE06 missed the measured gap, mostly an edge of absorption, by 0.7 eV on average, and was usually too wide."}, "notes": ["The least direct gap is taken within one spin.", "HSE06 can hold up moments and open a false gap in a compound that is really a metal, as many with one d electron or a mixed valence are.", "That is with the moments along c, and is only an estimate, since a magnet's band edges may be other states in the two methods.", "Coordinates of k are in the reciprocal axes of the conventional cell.", "The remaining notes are on the crystal's structure and ground state.", "r²SCAN+U can choose the wrong magnetic order, or give one to a crystal that really has none."], "values": {"band_gap_eV": 1.15, "gap_type": "between opposite spins", "valence_top_at": "zone-boundary point k = (0.5, 0.5, 0.5)", "conduction_bottom_at": "Γ", "least_direct_gap_eV": 1.37, "least_direct_gap_at": "Γ", "band_gap_with_spin_orbit_eV": 1.14, "sizes_of_the_largest_moments_within_atomic_spheres_μB": {"Co": 2.5}}, "structure": {"cell": {"a": 6.192, "c": 7.636}, "sites": [["Rb", "2a", 0, 0, 0], ["Rb", "2c", 0, 0.5, 0.25], ["Pb", "2b", 0, 0, 0.5], ["Co", "2d", 0, 0.5, 0.75], ["O", "8g", 0.143, 0.2525, 0.6414]], "relaxed_in": "r²SCAN+U (U = 2.3 eV on Co)", "starting_structure": "a calculated one from the Alexandria database"}, "ground_state": {"method": "r²SCAN+U", "program": "dft", "energy_above_hull_meV_per_atom": 47, "band_gap_eV": 0.53, "band_gap_with_spin_orbit_eV": 0.52, "magnetic_order": "ferromagnetic"}, "notes_on_the_results": {"notes": ["The valence top is in the minority spin, and the conduction bottom in the other.", "The gap with spin–orbit coupling is HSE06's, less the 0.01 eV that the coupling takes from the gap in r²SCAN+U on this structure.", "The coupling changes the ground state's gap by at most a third, and on average narrows its direct gaps by under a third of the least one, so the bands are taken not to be inverted by it."]}, "run_times": {"this_property": ["HSE06 single point (8 atoms, 4×4×4 k-mesh, spin-polarised): 32 s on 16 vCPUs (Intel Xeon)."]}}